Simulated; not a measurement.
{"formula": "MnTe", "space_group": "Fm-3m", "property": "refractive index and optical absorption", "method": {"name": "r²SCAN+rVV10 by independent particles, moved to HSE06's gap, without excitons, local fields, phonons or spin–orbit coupling", "program": "dft", "known_error": "We have no test on magnets, and in our tests on 54 other crystals with direct gaps over 1.2 eV, it missed the refractive index measured below the gap by 3% on average."}, "notes": ["In a magnet one shift for all transitions is crude, and those within an ion's own shell, which colour many such crystals, are missing. Its magnetic order, with its orbitals, has less symmetry than the given structure, and so adds to any difference between polarisations. Domains, or warmth, would average that part out. If p, d or f levels of Te form a band edge, spin–orbit coupling mixes them, which can brighten a weak or forbidden transition, though not one that parity forbids, and can shrink the spread between polarisations.", "Spin–orbit coupling, which is left out, narrows the band gap by an estimated 0.15 eV, and may move the onsets by as much.", "HSE06 can hold up moments and open a false gap in a compound that is really a metal, as many with one d electron or a mixed valence are.", "The onsets share the error of HSE06's gap. In our tests on eight chalcogenides of divalent manganese, HSE06 missed the measured gap by 0.3 eV on average, and was about 1 eV too narrow in the one oxide.", "The remaining notes are on the crystal's structure and ground state.", "A real form can lie above another if it is made at high pressure or temperature. DFT can also misrank two forms, as r²SCAN puts rutile above anatase, and hcp Co above bcc.", "Without a U, the gap in r²SCAN+rVV10 of a compound with moments on an open d shell can be several times too narrow.", "With spin–orbit coupling a gap in r²SCAN+rVV10 is usually too narrow, so it needn't be nearer the real one than the gap without.", "r²SCAN+rVV10 can choose the wrong magnetic order, or give one to a crystal that really has none."], "caution": "Some of these results are doubtful; see the notes after them.", "values": {"refractive_index_at_long_wavelengths": 3.37, "electronic_permittivity": 11.4, "refractive_index_at_589_nm": 4.32, "abbe_number": null, "onset_of_direct_absorption_at_1_per_μm_eV": 1.9, "onset_above_band_gap_eV": 0.97, "onset_of_direct_absorption_at_10_per_μm_eV": 2.16, "direct_absorption_at_589_nm_per_μm": 8.2, "efficiency_of_an_ideal_solar_cell_0.5_μm_thick_by_direct_absorption_percent": 9.7}, "measured": ["Measured on MnTe (hexagonal, P63/mmc): electronic permittivity 11.5 (single crystal, 300 K, unpolarised light, Kramers-Kronig of IR reflectance).", "Measured on MnTe (P63/mmc): refractive index 3.26 (at 589 nm)."], "structure": {"cell": {"a": 5.793}, "sites": [["Mn", "4a", 0, 0, 0], ["Te", "4b", 0.5, 0.5, 0.5]], "relaxed_in": "r²SCAN+rVV10", "starting_structure": "a calculated one from the Materials Project"}, "ground_state": {"method": "r²SCAN+rVV10", "program": "dft", "energy_above_hull_meV_per_atom": 57, "magnetic_order": "antiferromagnetic"}, "notes_on_the_results": {"notes": ["Every transition is moved up by 0.43 eV, which makes the least direct gap 1.86 eV, as in HSE06. The band gap in HSE06 is 0.94 eV, and without phonons nothing is absorbed between the two.", "The transition across r²SCAN+rVV10's least direct gap is forbidden or nearly so: its Kane energy 2|p|²/m is under 0.01 eV. The first transition at that point whose mean Kane energy is 1 eV or more lies 1.77 eV higher.", "Some polarisation reaches 1 per μm at 1.90 eV, and at 2.15 eV all of them do, a spread of 0.26 eV.", "Up to 9 eV, the mean ε₂, smoothed, has peaks of 21 at 4.1 eV and 11 at 5.4 eV.", "Light of 589 nm lies above the direct gap, so the index there is the real part of a complex one, which we haven't tested and which can change fast with the wavelength. The mean index rises by 0.1947 from 656 to 486 nm, for an Abbe number of 17.1, which doesn't count, since the crystal absorbs at or near those wavelengths.", "Sunlight (AM1.5G) offers 51.5 mA/cm² above the band gap of 0.94 eV, of which a film 500 nm thick on a mirror, with no reflection at its front, absorbs 17.0 by direct transitions. With only the radiative loss of a perfect absorber with that gap, a film's efficiency would be 9.7%. With so indirect a gap a real film also absorbs with a phonon's help, as silicon does, and could be far more efficient.", "The order of its spins splits polarisations that the given structure makes alike, so the spread of the onsets is unsure, and the birefringence may owe something to that order.", "The remaining notes are on the crystal's structure and ground state.", "The crystal lies 57 meV per atom above another structure of this formula, one from our own calculations in space group P4/nmm."]}, "run_times": {"this_property": ["HSE06 single point with band energies (4 atoms, 64 k-points, bands at 6 k-points, spin-polarised): 17 s on 16 vCPUs (AMD EPYC).", "PBEsol+U single point, 2 runs (4 atoms, 36 k-points, spin-polarised): 4 to 5 s each on 4 vCPUs (AMD EPYC).", "PBEsol+U search for the lowest filling of the orbitals (4 atoms, 36 k-points, spin-polarised, light settings): 3 s on 4 vCPUs (AMD EPYC).", "HSE06 single point with band energies (4 atoms, 64 k-points, bands at 6 k-points, spin-polarised): 55 s on 16 vCPUs (AMD EPYC).", "r²SCAN+rVV10 single point with independent-particle optics, 2 runs (4 atoms, 500 k-points, spin-polarised): 18 s (1 k-point for the optics, 17 empty bands) and 8.2 min (29 empty bands) on 4 vCPUs (AMD EPYC).", "Together these used 54 vCPU-minutes."]}}